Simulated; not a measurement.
{"formula": "Cs2AgNp3S8", "space_group": "P1", "property": "magnetic ground state among collinear orders", "method": {"name": "r²SCAN+rVV10", "program": "dft", "known_error": "On compounds of Ce, Yb and the actinides in our tests, it told rightly whether a magnet has a net moment or is an antiferromagnet in 29 of 41, and gave moments to 30 of 43 that have no magnetic order."}, "notes": ["The moments are spins alone, and a site's is that within a sphere whose radius is about 0.4 of its atom's shortest bond.", "A label such as Np1 counts that element's sites, in the structure's order.", "A partly filled 5f shell has several states in r²SCAN, and a calculation can end in one that is up to 0.1 eV per atom above the lowest, with another gap and another ranking of the magnetic orders. An order of the 5f electrons can distort a crystal far more here than it really does: in our tests it strained a cubic one by 3.5%.", "The moments on neptunium are the spins alone, without the orbital moment, which opposes the spin and is usually as large or larger. The real moments on neptunium, and their order, may be quite different, or they may vanish.", "r²SCAN puts the filled 5f levels of neptunium too high and the empty ones too low, so the real gap may be much wider than r²SCAN's."], "caution": "Some of these results are doubtful; see the notes after them.", "values": {"magnetic_order": "ferromagnetic", "kind_of_order_is_decided_in_this_method": false, "net_moment_μB_per_formula_unit": 8.0, "magnetisation_T": 0.21, "site_moments_μB": {"Ag": -0.06, "Np1": 2.91, "Np3": 2.54, "Np2": 2.93, "S2": -0.07, "S7": -0.09, "S8": -0.12, "S4": -0.11, "S3": -0.15, "S1": -0.15, "S5": -0.11, "S6": -0.15}}, "structure": {"cell": {"a": 7.867, "b": 7.933, "c": 8.473, "alpha": 102.9, "beta": 91.32, "gamma": 118.75}, "sites": [["Cs", "1a", 0, 0, 0], ["Cs", "1a", 0.3343, 0.6759, 0.0115], ["Ag", "1a", 0.4736, 0.9148, 0.5204], ["Np", "1a", 0.4178, 0.3434, 0.5028], ["Np", "1a", 0.9125, 0.838, 0.4931], ["Np", "1a", 0.9142, 0.3439, 0.5006], ["S", "1a", 0.0998, 0.7174, 0.6675], ["S", "1a", 0.112, 0.2303, 0.6781], ["S", "1a", 0.1957, 0.4246, 0.3264], ["S", "1a", 0.2235, 0.9575, 0.3341], ["S", "1a", 0.612, 0.7319, 0.6661], ["S", "1a", 0.649, 0.2831, 0.6928], ["S", "1a", 0.7143, 0.4491, 0.32], ["S", "1a", 0.7391, 0.9713, 0.3183]], "relaxed_in": "r²SCAN+rVV10", "starting_structure": "a calculated one from the Alexandria database"}, "ground_state": {"method": "r²SCAN+rVV10", "program": "dft", "energy_above_hull_meV_per_atom": 100}, "notes_on_the_results": {"notes": ["By their coarse meshes of k-points, the list's energies can be several meV off.", "The runs in the list of orders had another structure, spin state or filling of the orbitals than the ground state, so their energies don't measure the coupling of its spins.", "The crystal's relaxation began in space group R3m with 14 atoms in the primitive cell, and didn't keep that symmetry.", "The magnetic order is undecided, since an order that lay near or below parallel spins in rougher runs has no final run on this structure. The values are for the lowest that has one.", "This is the lowest state found from 14 collinear starts. The list's distances and energies, per Np, are from rougher runs with fewer k-points, on one structure from earlier in the search, far from the final one. With the two compared states relaxed and with the full k-points, the best other state (spins opposed in 2/3 of the pairs at 3.96 Å, 2/3 at 3.99 Å and 2/3 at 8.81 Å) lies 35 meV per Np higher. The list leaves out further states, from +14.8 up.", "Parallel spins gain 142 meV per Np by a distortion that changes the crystal's symmetry, to which an opposed order led. Much of that gain may come from another filling of the f orbitals, and not from the atoms' moves.", "Another order, which lay 11.4 meV per Np below parallel spins in the rougher runs, has no final run on this state's structure. So their lead may be smaller.", "Its bands and formation energy have no values with spin–orbit coupling, since the further runs for that didn't find the crystal's gap again, even without the coupling.", "The sizes of their spin moments in μB with the coupling, and in brackets without it, are: Np 2.34 to 2.76 (2.62 to 2.94), S 0.10 (0.12), net 7.62 (8.00) per formula unit."]}}